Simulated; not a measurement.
{"fragment": "BCl", "formula": "BCl", "face": "Co(0001)", "about": "Part of a network of reactions for the thermal atomic layer deposition of Co on itself. The slab was cut from the crystal at rev-vdW-DF2's lattice (a = 2.478, c = 4.003 Å), and is 6.0 Å thick, with its lowest 50% of atoms held. It's a magnet in rev-vdW-DF2, with up to 1.7 μB on an atom, and the learned potentials that proposed its structures take no spin. In rev-vdW-DF2's tests of this slab with Cl, CO and an adatom, a finer k-mesh than the energies' moved an energy of adsorption by up to 0.02 eV (1.2%), a wider cell (where the site was the same) by 0.01 eV (0.7%), and more held layers by 0.02 eV (0.9%), where the percentages are of those energies' mean size. r²SCAN+rVV10 makes the clean slab a stronger magnet than rev-vdW-DF2 does (1.80 μB an atom against 1.67), and can stand apart on it: counted from CH₄ and H₂, it puts a C atom 0.67 eV higher, against at most 0.13 on the pure metals without spin.", "method": "Plane-wave PAW DFT. rev-vdW-DF2 made the structures and vibrations, from starts that learned potentials proposed, and r²SCAN+rVV10, optB88-vdW and RPBE are single points on those structures. optB88-vdW is close kin to rev-vdW-DF2, so their agreement shows little, and RPBE has no dispersion, so it binds large fragments too weakly. A star marks what is adsorbed. Each fragment is alone in its cell on a clean face, where a film that grows is crowded and rough. Energies are electronic, with no zero-point energy unless they say so. The slab is Co64, with its lowest 32 atoms held, in a cell of 0.85 nm² by 22.5 Å, with a dipole correction. Its k-mesh is 2×2 shifted for structures and 3×3 shifted for energies, which are extrapolated from a Gaussian smearing of 0.2 eV. Each energy had a search for lower electronic states. rev-vdW-DF2's also tested for a magnet, and the other methods have spin only where it found one. Free molecules and solids were relaxed in rev-vdW-DF2 too, in cells and meshes of their own, and each method has one cutoff for them and the slab. Atoms count as bonded within 1.22 times the sum of their covalent radii plus 0.1 Å, and hollows of different stacking aren't told apart. Wavenumbers are with the slab held still, so by the reduced mass the stretch of a bond to one of its atoms is too low, by up to about half where that atom is much the lighter.", "search": "The learned potential PET-MAD relaxed 40 starts, which were made by docking it at random sites. It then tried 16 changes to the lowest. Another learned potential relaxed 48 more starts. DFT relaxed 3 of the proposed structures.", "known_errors": ["Against 9 binding energies of H, O and small molecules on Ru, Rh and Ir, derived from measurements, the mean absolute error was 0.33 eV (29% of the mean size) in rev-vdW-DF2, 0.49 (43%) in r²SCAN+rVV10, 0.33 (29%) in optB88-vdW and 0.29 (25%) in RPBE. In rev-vdW-DF2, all of them were too strong. RPBE's error is mostly that of NH₃ and two alkanes, which it binds too weakly or not at all. In rev-vdW-DF2, 7 differences between them of over 0.2 eV (0.61 on average) were 25% off, and 100% had the right sign. So rev-vdW-DF2 missed our pass mark (0.2 eV and 25%, with differences under 50% off and 85% right in sign). Trends between faces are barely tested. No measured case had a halogen, a precursor or a large ligand, or was on Mo or a compound.", "A random 75 early fragments were searched again, about three times as hard and from another seed. In rev-vdW-DF2 that found a state over 0.1 eV lower (3% of a mean formation energy) in 6 of them, by at most 0.8 eV. The larger ones among them had had about 50 to 65 starts on PET-MAD, where later ones have 112."], "first_starts_that_became_something_else_on_PET-MAD": {"B* + Cl*": 1}, "formation_energy_eV": {"reaction": "BH3(g) + HCl(g) → BCl* + 2 H2(g)", "rev-vdW-DF2": -2.18, "r²SCAN+rVV10": -1.97, "optB88-vdW": -2.11, "RPBE": -1.61, "range": "0.57 eV, 29% of their mean size (0.21 eV without RPBE)", "signs": "agree"}, "in_rev-vdW-DF2": {"bonded": "B to 3 Co", "bonds_to_the_slab_Å": {"B1–Co(s)": [2.0, 2.0, 2.0]}, "own_bonds_Å": {"B1–Cl2": 1.74}, "bader_charge_e": -0.12, "bader_charges_e": {"B1": 0.55, "Cl2": -0.67}, "work_function_eV": {"clean": 5.21, "with_it": 5.3}, "d_band_centre_of_the_bonded_atoms_when_clean_eV": -1.39, "moment_of_the_cell_μB": {"clean": 106.89, "with_it": 105.55}, "largest_move_of_a_slab_atom_Å": 0.05, "wavenumbers_cm-1": "66 67 243 244 251 899", "poses_and_their_eV_above_it_on_the_structures_mesh": [["B to 3 Co", 0.0], ["B to 3 Co", 0.03]], "structure_Å": "B1 0.00 0.00 1.40; Cl2 0.00 0.00 3.14; Co(s) -1.26 -0.73 0.03; Co(s) 1.27 -0.73 0.03; Co(s) 0.01 1.46 0.03"}, "run_times": ["a search for a fragment's poses with the learned potential PET-MAD (66 atoms): 121 s on 16 vCPUs (AMD EPYC).", "relaxations with a learned potential, and not DFT (66 atoms): 5 s on one shared H100.", "rev-vdW-DF2 relaxation of a slab, 4 runs (64 to 66 atoms): 82 to 578 s each on 16 vCPUs (AMD EPYC, Intel Xeon).", "rev-vdW-DF2 single point on a slab, with a search for lower electronic states, 3 runs (64 to 66 atoms): 138 to 294 s each on 16 vCPUs (AMD EPYC, Intel Xeon).", "r²SCAN+rVV10 single point on a slab, with a search for lower electronic states, 2 runs (64 to 66 atoms): 241 to 268 s each on 16 vCPUs (AMD EPYC).", "optB88-vdW single point on a slab, with a search for lower electronic states, 2 runs (64 to 66 atoms): 173 to 277 s each on 16 vCPUs (Intel Xeon).", "RPBE single point on a slab, with a search for lower electronic states, 2 runs (64 to 66 atoms): 124 to 145 s each on 16 vCPUs (AMD EPYC).", "rev-vdW-DF2 force constants of an adsorbate by finite differences in the DFT code (66 atoms): 202 s on 16 vCPUs (AMD EPYC)."]}